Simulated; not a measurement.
{"formula": "Ti3RhIr2", "space_group": "Cmmm", "property": "relaxed structure and formation energy", "method": {"name": "r²SCAN", "program": "dft", "known_error": "On alloys and other crystals with few anions or none in our tests, it missed measured formation enthalpies by 0.05 eV per atom and volumes by 1.5% on average. Its competing phases and elements may have used any of our builds. Put on one zero, their energies agreed within 0.13 meV per atom in nine of ten, but about one magnetic run in fifty ended in another state."}, "notes": ["A learned potential took the relaxation's first steps, and DFT finished it. No distortion of lower symmetry was looked for, except any that an order of spins or orbitals brings, so the crystal may be unstable against one.", "The values with spin–orbit coupling rest on a further run, with no atom moved. All the others leave it out.", "The hull is built from a list of measured and predicted phases of these elements, in the same method. Most of those were relaxed by a learned potential and then loosely by DFT, which in a few left the potential's cell as it was.", "In our tests the cohesive energies of 22 transition metals missed by 0.4 eV per atom on average, and a compound carries its elements' errors in proportion.", "The states at the Fermi level are averaged over about 0.1 eV.", "A label such as Ti1 counts that element's sites, in the structure's order.", "The formation energy is relative to ω-Ti (lower in r²SCAN than its usual form), fcc Rh and fcc Ir.", "Our list of phases has no other structure of this formula, so none was compared."], "structure": {"cell": {"a": 4.143, "b": 12.43, "c": 6.901}, "sites": [["Ti", "4k", 0, 0, 0.2491], ["Ti", "8n", 0, 0.3336, 0.2495], ["Rh", "4i", 0, 0.1676, 0], ["Ir", "2b", 0.5, 0, 0], ["Ir", "2c", 0.5, 0, 0.5], ["Ir", "4j", 0, 0.1665, 0.5]], "relaxed_in": "r²SCAN", "before_relaxation": {"source": "a calculated one from the Alexandria database", "space_group": "Cmmm", "cell": {"a": 4.155, "b": 12.487, "c": 6.969}, "sites": [["Ti", "4k", 0, 0, 0.2492], ["Ti", "8n", 0, 0.3336, 0.25], ["Rh", "4i", 0, 0.1675, 0], ["Ir", "2b", 0.5, 0, 0], ["Ir", "2c", 0.5, 0, 0.5], ["Ir", "4j", 0, 0.1664, 0.5]]}}, "values": {"formation_energy_eV_per_atom": -0.89, "energy_above_hull_meV_per_atom": 26, "cohesive_energy_eV_per_atom": 6.51, "band_gap_eV": 0.0, "states_at_fermi_level_per_eV_per_atom": 0.99, "unenhanced_sommerfeld_coefficient_mJ_per_K2_per_mol_of_atoms": 2.33, "density_g_per_cm3": 11.79, "volume_Å3_per_atom": 14.81, "magnetic_order": "none", "formation_energy_with_spin_orbit_eV_per_atom": -0.885, "band_gap_with_spin_orbit_eV": 0.0, "states_at_fermi_level_with_spin_orbit_per_eV_per_atom": 0.99, "dimensions_of_bonding": 3, "is_polar": false, "nearest_neighbours_Å": {"Ti–Ir": 2.69, "Ti–Rh": 2.69}, "neighbours": {"Ti1": "6 Ir (2 at 2.69 and 4 at 2.70 Å), 2 Rh at 2.70 Å and 6 Ti (4 at 2.93, 1 at 3.44 and 1 at 3.46 Å)", "Ti2": "3 Rh at 2.69 Å, 5 Ir (1 at 2.69 and 4 at 2.70 Å) and 6 Ti (4 at 2.93 to 2.94 and 2 at 3.44 to 3.46 Å)", "Rh": "8 Ti (6 at 2.69 and 2 at 2.70 Å), 2 Rh at 2.91 Å and 2 Ir at 2.94 Å [cuboctahedron]", "Ir1": "8 Ti at 2.69 Å and 4 Rh at 2.94 Å [cuboctahedron]", "Ir2": "8 Ti at 2.70 Å and 4 Ir at 2.93 Å [cuboctahedron]", "Ir3": "8 Ti at 2.70 Å and 4 Ir at 2.93 Å [cuboctahedron]"}, "lowest_mixture_of_other_formulas": [{"formula": "Ti2RhIr", "space_group": "Cmcm", "share_of_atoms": 0.667, "formation_energy_eV_per_atom": -0.895, "structure_is_by_analogy": true}, {"formula": "TiIr", "space_group": "Cmmm", "share_of_atoms": 0.333, "formation_energy_eV_per_atom": -0.957, "structure_is_from": "OQMD"}], "energy_above_that_mixture_meV_per_atom": 26}, "notes_on_the_results": {"notes": ["No lower state came from starting with parallel or opposed spins."]}, "run_times": {"relaxation_and_ground_state": ["The learned potential PET-MAD, first guess at the structure, which DFT may not use (12 atoms): 11 s on 4 vCPUs (AMD EPYC).", "r²SCAN single point, 17 runs (12 atoms): from 14 s (48 k-points, spin-polarised) to 42 s (192 k-points, spin-polarised, light settings) on 4 vCPUs (AMD EPYC), summing to 7.9 min.", "r²SCAN single point, 4 runs (spin-polarised, light settings): from 18 s (12 atoms, 192 k-points) to 22 s (24 atoms, 96 k-points) on 16 vCPUs, summing to 81 s.", "r²SCAN relaxation (12 atoms, 216 k-points, 5 steps): 10 s on 16 vCPUs (AMD EPYC).", "r²SCAN single point with band energies (12 atoms, 240 k-points, bands at 204 k-points): 16 s on 16 vCPUs (AMD EPYC).", "r²SCAN single point with density of states (12 atoms, 144 k-points, 1,152-point k-mesh for the density of states): 10 s on 16 vCPUs (Intel Xeon).", "r²SCAN+SOC single point with density of states (12 atoms, 144 k-points, 1,152-point k-mesh for the density of states): 43 s on 16 vCPUs (AMD EPYC).", "Together these used 75 vCPU-minutes."]}}